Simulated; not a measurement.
{"formula": "CsHg5Cl11", "space_group": "C2/m", "property": "lattice thermal conductivity", "of": {"temperature_K": 300}, "method": {"name": "the phonons' Boltzmann equation with three-phonon, four-phonon and isotope scattering, and wave-like tunnelling between branches, on forces from r²SCAN+rVV10", "program": "The DFT code, phono3py 4.13 and FourPhonon 1.3, with our own scripts for the force constants", "known_error": "In our tests near 300 K, some in PBEsol, crystals that were too anharmonic for this method or had imaginary modes came out at 0.3 to 4 times the measured value."}, "notes": ["An element's sites are numbered in the order in which the structure lists them.", "Wavevectors q are in the reciprocal axes of the conventional cell.", "The values leave out spin–orbit coupling.", "The remaining notes are on the crystal's structure and ground state.", "The gap of a halide in r²SCAN+rVV10 is typically 25 to 35% too narrow, by our tests."], "caution": "Some of these results are doubtful; see the notes after them.", "structure": {"cell": {"a": 11.666, "b": 13.979, "c": 6.624, "beta": 119.34}, "sites": [["Cs", "2a", 0, 0, 0], ["Hg", "2b", 0, 0.5, 0], ["Hg", "8j", 0.186, 0.1706, 0.6863], ["Cl", "2c", 0, 0, 0.5], ["Cl", "4i", 0.3476, 0, 0.6072], ["Cl", "8j", 0.0768, 0.2247, 0.3022], ["Cl", "8j", 0.204, 0.3757, 0.9256]], "relaxed_in": "r²SCAN+rVV10", "starting_structure": "a measured one from the Crystallography Open Database"}, "values": {"conductivity_W_per_m_K": null}, "ground_state": {"method": "r²SCAN+rVV10", "program": "dft", "energy_above_hull_meV_per_atom": 0, "magnetic_order": "none"}, "notes_on_the_results": {"notes": ["The conductivity isn't settled, since at 300 K the calculated widths of its phonons are on average 12.2% of their frequencies, and we trust this perturbation theory only up to 8%. Without four-phonon scattering, whose calculated rates are unsure once they are so high, the mean width would be 7.1%. The fitted force constants give no imaginary phonon.", "Much of the heat would pass by tunnelling between modes, which this method overestimates in a crystal of weakly bound layers, chains or molecules. The solution itself came to 0.32 W/(m K), as a mean over directions. That and the figures below may be far off, and count as no values. In our tests, crystals that were too anharmonic mostly came out at 0.4 to 0.9 times their measured conductivities, but CuI at 4 times. The force constants were fitted to the forces in 82 randomly displaced supercells, with Born charges found by perturbation theory with r²SCAN.", "By direction, the solution came to 0.29 W/(m K) along a, 0.30 along b and 0.34 along c, and its principal values are 0.28, 0.30 and 0.39. The lowest lies 12° from a. The lowest isn't settled, since much of it is tunnelling between modes, which this method overestimates across weakly bound layers or chains.", "The heat capacity is 1.43 MJ/(m³ K). In displacements as large as classical thermal motion's, the cubic forces are 22% of the harmonic ones. The strongest bonds set that figure, which says little of a loosely held atom. Over all the modes, most of which carry little heat, the phonons' widths are on average 12.2% of their frequencies, and would be 7.1% without four-phonon scattering. Four-phonon collisions make 32% of the scattering of those that carry the heat.", "Half of the heat is carried by phonons below 17 cm⁻¹, and nine tenths below 107, in a spectrum that reaches 356 and whose widest gap runs from 176 to 279. Half is carried by free paths of over 6.2 nm, in modes that hold 0.58% of the heat capacity. Half is carried by phonons that are faster than 1.1 km/s, and half by those that live longer than 5.2 ps. These medians follow whichever modes still carry the heat, so more scattering can raise them.", "By frequency, in steps of 20 cm⁻¹ from zero, the shares of the heat are 60, 16, 5, 4, 4, 3, 3 and 3%, with 2% above 160. By branch, counted from the lowest at each wavevector, the first 6 carry 22, 27, 19, 1, 2 and 1%, and the other 45 together 28%.", "These are the 8 modes with the largest shares of the heat on this mesh of 450 wavevectors, each with its number of equivalent wavevectors, its frequency, speed and lifetime, and their joint share: branch 2 at q = (0, 0, 1/9), ×2, 8 cm⁻¹, 1.4 km/s, 38 ps, 3.4%; branch 3 at q = (0, 0, 1/9), ×2, 15 cm⁻¹, 2.2 km/s, 14 ps, 3.2%; branch 3 at q = (0, 1/5, 0), ×2, 10 cm⁻¹, 2.1 km/s, 20 ps, 3.1%; branch 2 at q = (0, 1/5, 1/9), ×4, 12 cm⁻¹, 1.4 km/s, 16 ps, 2.6%; branch 3 at q = (0, 1/5, 1/9), ×4, 16 cm⁻¹, 1.9 km/s, 8.3 ps, 2.5%; branch 3 at q = (1/5, 0, −1/9), ×2, 14 cm⁻¹, 1.9 km/s, 13 ps, 2.4%; branch 3 at q = (1/5, 0, 0), ×2, 15 cm⁻¹, 2.2 km/s, 8.9 ps, 2.2%; branch 2 at q = (1/5, 1/5, −1/9), ×4, 11 cm⁻¹, 1.4 km/s, 14 ps, 2.0%. The modes nearest Γ also stand for the longer waves that the mesh misses, so their shares, and those of the lowest frequencies, depend on the mesh. The four-phonon rates are sampled at random, so the lifetime and share of a mode that is scattered mostly that way can be far off.", "It would be 28% higher without four-phonon scattering, the same with one isotope of each element, and the same by relaxation times. Tunnelling between modes gives 51% of it, or 0.17 W/(m K), which is left out of the shares of the heat above. Our own correction for the longest sound waves, which phono3py's mesh samples poorly, gives 8% of the conductivity. In grains of 100 nm, whose walls scatter every phonon, it is 0.31 W/(m K), or 97% as much. That includes 0.17 W/(m K) of tunnelling, which was calculated again with the walls' scattering added to the modes' widths. Of the heat in those grains, tunnelling aside, half is carried below 18 cm⁻¹ and nine tenths below 117, and the lowest three branches carry 64%. Tunnelling isn't calculated again for the mean values without four-phonon scattering and with one isotope of each element, but is held at 0.17 W/(m K).", "By the fitted force constants, the lowest optical mode at Γ is 23 cm⁻¹, with 84% of its kinetic energy on Hg (74% on Hg2) and 11% on Cs; and the lowest mode of the waves that double the cell, at q = (1/2, 1/2, 0), is 17 cm⁻¹, with 70% of its kinetic energy on Hg (70% on Hg2), 19% on Cs and 11% on Cl. Under 40 cm⁻¹ the fit can be off by tens of cm⁻¹, and can hide a weak instability. A mode can be low because its atoms are heavy, so these shares needn't show which atom is held most loosely.", "At 300 K its phonons are strongly damped. Heat then also shifts their frequencies, which is left out, and can change the value by a third or more.", "A separate calculation of its harmonic spectrum, by frozen waves, found no imaginary mode at its own wavevectors."]}, "run_times": {"this_property": ["Drawing of randomly displaced supercells: 2 s on 4 vCPUs (Intel Xeon).", "r²SCAN+rVV10 single point, 82 runs: from 6 s (68 atoms, 2 k-points) to 23 s (85 atoms, 4 k-points) on 16 vCPUs (AMD EPYC), summing to 18 min.", "r²SCAN+rVV10 single point, 4 runs (51 atoms, 2 k-points): 17 to 26 s each on 4 vCPUs (AMD EPYC), summing to 83 s.", "r²SCAN DFPT permittivity and Born charges with their ground state (17 atoms, 24 k-points, further k-points of its own for the field's response): 38 s on 16 vCPUs (AMD EPYC).", "phono3py and FourPhonon, phonon Boltzmann transport with three-phonon scattering and randomly sampled four-phonon processes, after a fit of force constants to given forces (17 atoms, 450 three-phonon q-points): 9.1 min on 16 vCPUs (AMD EPYC).", "Together these used 7.5 vCPU-hours."]}}